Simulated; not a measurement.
{"formula": "BeS", "space_group": "R3m", "property": "Pockels effect", "method": {"name": "r²SCAN perturbation theory for χ⁽²⁾, the Raman tensors, the Born charges and the vibrations at Γ, in a clamped cell at 0 K and at low optical frequency", "program": "The DFT code for χ⁽²⁾, the Raman tensors and the refractive indices for the vibrations, the Born charges and the clamped permittivity for the crystal's structure, with our own scripts for combining those by Veithen, Gonze and Ghosez's formula", "known_error": "In our tests on ten bulk crystals with gaps over 1.5 eV in r²SCAN, a main entry was typically 16% from the measured one and 0.6 to 1.3 times it, but three or four times off against films of AlN and GaN, and other entries were rougher."}, "notes": ["r is in Voigt's notation, with x along a and z along c. Symmetry gives the entries that aren't listed, and all change sign in the inverted crystal.", "Each largest value is over all polarisations of the light and directions of the field. The field's sense, which isn't given, is the one that makes r positive, and its parts' signs follow that.", "A field E changes the refractive index n by −n³rE/2.", "The remaining notes are on the crystal's structure and ground state.", "The gap in r²SCAN is typically 20 to 30% too narrow, by our tests."], "structure": {"cell": {"a": 3.442, "c": 168.762}, "sites": [["Be", "3a", 0, 0, 0], ["Be", "3a", 0, 0, 0.0334], ["Be", "3a", 0, 0, 0.0668], ["Be", "3a", 0, 0, 0.1168], ["Be", "3a", 0, 0, 0.1668], ["Be", "3a", 0, 0, 0.2167], ["Be", "3a", 0, 0, 0.2667], ["Be", "3a", 0, 0, 0.3167], ["Be", "3a", 0, 0, 0.3834], ["Be", "3a", 0, 0, 0.4335], ["Be", "3a", 0, 0, 0.4834], ["Be", "3a", 0, 0, 0.5334], ["Be", "3a", 0, 0, 0.5834], ["Be", "3a", 0, 0, 0.6334], ["Be", "3a", 0, 0, 0.6834], ["Be", "3a", 0, 0, 0.7501], ["Be", "3a", 0, 0, 0.8001], ["Be", "3a", 0, 0, 0.8501], ["Be", "3a", 0, 0, 0.9001], ["Be", "3a", 0, 0, 0.95], ["S", "3a", 0, 0, 0.0125], ["S", "3a", 0, 0, 0.0459], ["S", "3a", 0, 0, 0.0793], ["S", "3a", 0, 0, 0.1293], ["S", "3a", 0, 0, 0.1793], ["S", "3a", 0, 0, 0.2292], ["S", "3a", 0, 0, 0.2792], ["S", "3a", 0, 0, 0.3292], ["S", "3a", 0, 0, 0.396], ["S", "3a", 0, 0, 0.446], ["S", "3a", 0, 0, 0.4959], ["S", "3a", 0, 0, 0.5459], ["S", "3a", 0, 0, 0.5959], ["S", "3a", 0, 0, 0.6458], ["S", "3a", 0, 0, 0.6959], ["S", "3a", 0, 0, 0.7626], ["S", "3a", 0, 0, 0.8126], ["S", "3a", 0, 0, 0.8626], ["S", "3a", 0, 0, 0.9125], ["S", "3a", 0, 0, 0.9625]], "relaxed_in": "r²SCAN", "starting_structure": "a guess, made by putting other elements into another crystal's structure, and relaxing or resizing it with learned potentials"}, "values": {"largest_r_pm_per_V": 0.29, "largest_n3r_pm_per_V": 3.19, "largest_n3r_over_the_permittivity_along_the_field_pm_per_V": 0.45, "of_the_largest_r": {"light_polarised": "along c", "field": "along c", "electrons_part_pm_per_V": -0.55, "ions_part_pm_per_V": 0.83, "clamped_permittivity_along_the_field": 7.09, "vibrations_that_give_most": [{"frequency_cm-1": 563, "part_pm_per_V": 0.83, "kinetic_energy": "78% on Be and 22% on S"}]}, "r_pm_per_V": {"r33": 0.29, "r22": 0.16, "r13": -0.14, "r51": -0.14}, "electrons_parts_pm_per_V": {"r33": -0.55, "r22": -0.3, "r13": 0.26, "r51": 0.25}, "ions_parts_pm_per_V": {"r33": 0.83, "r22": 0.45, "r13": -0.4, "r51": -0.39}, "refractive_indices_for_light_polarised": {"across c": 2.224, "along c": 2.227}}, "ground_state": {"method": "r²SCAN", "program": "dft", "energy_above_hull_meV_per_atom": 0, "magnetic_order": "none"}, "notes_on_the_results": {"notes": ["The electrons' response keeps r²SCAN's own gap, which is about 3.9 eV on its k-mesh, though a mesh can miss the band edges. The cell is clamped, as above its acoustic resonances, so the part that a piezoelectric strain adds is left out.", "The product n³r is largest for about the same light and field as r.", "The ratio of n³r to the clamped permittivity along the field is largest for about the same light and field as r.", "The structure was relaxed with older ones. The vibrations and the Born charges have the older ones too."]}, "run_times": {"this_property": ["r²SCAN DFPT Γ-point phonons, permittivity and Born charges with their ground state (40 atoms, 49 k-points, further k-points of its own for the field's response): 3.5 min on 16 vCPUs (AMD EPYC).", "r²SCAN DFPT Raman tensors and χ⁽²⁾ with their ground state (40 atoms, 25 k-points, further k-points of its own for the field's response): 6.5 min on 16 vCPUs (Intel Xeon).", "Together these used 2.7 vCPU-hours."]}}